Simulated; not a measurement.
{"formula": "BaSi6N8", "space_group": "Imm2", "property": "dielectric response", "method": {"name": "r²SCAN perturbation theory, at 0 K", "program": "dft", "known_error": "In our tests against measurements, in r²SCAN, electronic permittivities of main-group and closed-shell compounds were typically 4% too high (65 crystals), and static ones under 20 were 4% off (85, mostly measured at room temperature)."}, "notes": ["The indices and the reflectance, at normal incidence, hold well below the gap and above the vibrations, and the polarisability is by Clausius and Mossotti's relation. A single permittivity is a mean over directions, and the single index and the reflectance follow from the mean electronic permittivity. The principal indices are listed lowest first, and the birefringence is their spread.", "Tensors have x along a and y in the plane of a and b, and a Born tensor is that of the atom at its site's listed position, with a row for each direction of the field. An element's sites are numbered in the structure's order.", "The listed frequencies are harmonic, at Γ and transverse, with each degenerate set given once. Stability away from Γ wasn't calculated.", "The static permittivity is for a cell that keeps its shape, so it leaves out any part from a piezoelectric strain.", "The remaining notes are on the crystal's structure and ground state.", "The gap in r²SCAN is typically 20 to 30% too narrow, by our tests."], "caution": "Some of these results are doubtful; see the notes after them.", "values": {"static_permittivity": 10.7, "electronic_permittivity": 4.43, "ionic_permittivity": 6.24, "refractive_index": 2.1, "principal_refractive_indices": [2.08, 2.102, 2.13], "birefringence": 0.05, "reflectance_below_the_gap": 0.127, "electronic_polarisability_Å3_per_formula_unit": 22.9, "static_permittivity_tensor": [[10.7, 0, 0], [0, 10.2, 0], [0, 0, 11.1]], "electronic_permittivity_tensor": [[4.33, 0, 0], [0, 4.42, 0], [0, 0, 4.54]], "born_charges_e": [{"site": "Ba", "mean": 2.83, "tensor": [[2.98, 0, 0], [0, 2.69, 0], [0, 0, 2.83]]}, {"site": "Si1", "mean": 2.65, "tensor": [[2.91, 0, 0], [0, 2.29, -0.23], [0, -0.18, 2.77]]}, {"site": "Si2", "mean": 3.26, "tensor": [[3.04, -0.25, 0.03], [-0.19, 3.48, -0.02], [-0.07, 0.04, 3.25]]}, {"site": "N1", "mean": -2.61, "tensor": [[-2.18, 0, 0.17], [0, -3.47, 0], [0.1, 0, -2.19]]}, {"site": "N2", "mean": -2.64, "tensor": [[-3.07, 0, 0], [0, -2.04, -0.31], [0, -0.32, -2.8]]}, {"site": "N3", "mean": -2.67, "tensor": [[-2.62, 0.84, -0.11], [0.79, -2.54, -0.3], [-0.22, -0.12, -2.85]]}], "infrared_active_frequencies_cm-1": [94, 99, 104, 239, 285, 300, 317, 331, 332, 407, 418, 438, 452, 463, 485, 491, 587, 590, 626, 627, 666, 711, 780, 810, 834, 852, 869, 903, 909, 934, 942, 945, 1104], "permittivity_that_each_adds": [0.94, 1.01, 0.8, 0.16, 0.0, 0.05, 0.11, 0.35, 0.0, 0.09, 0.0, 0.13, 0.13, 0.22, 0.01, 0.06, 0.13, 0.22, 0.0, 0.0, 0.01, 0.09, 0.04, 0.12, 0.61, 0.63, 0.01, 0.01, 0.0, 0.19, 0.0, 0.0, 0.15], "other_optical_frequencies_cm-1": [284, 335, 365, 390, 519, 831, 855, 950, 1138], "highest_polar_longitudinal_frequency_cm-1": 1191}, "structure": {"cell": {"a": 7.938, "b": 9.356, "c": 4.841}, "sites": [["Ba", "2a", 0, 0, 0], ["Si", "4d", 0, 0.3715, 0.4835], ["Si", "8e", 0.2011, 0.3392, 0.9884], ["N", "4c", 0.2154, 0, 0.5445], ["N", "4d", 0, 0.3176, 0.1386], ["N", "8e", 0.1794, 0.2982, 0.6371]], "relaxed_in": "r²SCAN", "starting_structure": "a calculated one from the Materials Project"}, "ground_state": {"method": "r²SCAN", "program": "dft", "energy_above_hull_meV_per_atom": 0, "magnetic_order": "none"}, "notes_on_the_results": {"notes": ["The k-mesh may be coarse for the vibrations. It wasn't refined further, since a small error in their forces would change the static permittivity by under 4%.", "Of the 6.24 that the ions add to the mean permittivity, 1.01 comes from the vibration at 99 cm⁻¹ (kinetic energy 66% Ba, 19% Si and 15% N), 0.94 from that at 94 cm⁻¹ (66% Ba, 19% Si and 14% N) and 0.80 from that at 104 cm⁻¹ (67% Ba, 19% Si and 14% N). The polar vibrations' mean frequency, weighted by what each adds and taken over inverse squares, is 145 cm⁻¹.", "The lowest optical vibration's kinetic energy is 66% Ba, 19% Si and 14% N, and the highest one's 80% N and 20% Si."]}, "run_times": {"this_property": ["r²SCAN DFPT Γ-point phonons, permittivity and Born charges with their ground state (15 atoms, 45 k-points, 45-point k-mesh for the density and further k-points of its own for the field's response): 22 s on 16 vCPUs (AMD EPYC)."]}}